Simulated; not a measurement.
{"series": "exchange with a surface group, as the crystal changes (reaction: SiH₄(g) + Cl* → H* + SiH₃Cl(g); face: (001)-2×1; cover of the other sites: Cl; strain: that of growth on Si; at a surface Si atom)", "what_changes": "the crystal", "about": "These values are gathered from the members' own records, and the series may have further members that aren't given here. A pair of members is compared in the methods that have both. The methods disagree on it if two put it in opposite orders, each by more than any stated margin, and it's otherwise too close to tell if one is within that margin. Signs are counted likewise. A percentage is null where the mean size is within the margin. Agreement between methods doesn't show that they're right.", "quantities": [{"quantity": "the barrier from the lowest earlier minimum on the surface to the saddle, in eV", "methods_and_checks": ["Plane-wave PAW DFT on slabs in the DFT code, with no zero-point terms. A learned potential proposed the structures, r²SCAN+rVV10 converged them, and any other method is a single point on those. This sort of step hasn't been checked against measurements. Where 17 of our saddles' energies from the gas were set against experiments, mostly for small molecules on silicon and metals, r²SCAN+rVV10 was off by 0.38 eV on average (70% of their mean size), and too low in 16. On the same structures the error was 0.30 eV (55%) in rev-vdW-DF2, 0.28 eV (51%) in RPBE. RPBE has no dispersion term, so can put a state that dispersion binds, as it does a large adsorbed molecule, far too high. The methods' agreement is therefore also counted without it. A value “on a cluster” is a hybrid's on the slab, corrected to the named method on a cluster that is cut from it, and so isn't independent of that hybrid's."], "members": [{"member": "Si", "note": "Its own record lists a doubt.", "r²SCAN+rVV10": 1.57, "CCSD(T) on a cluster": 1.72, "HSE06-D3(BJ)": 1.53, "rev-vdW-DF2": 1.49, "RPBE": 2.05, "ωB97M-V": 1.65}, {"member": "Si₀.₅Ge₀.₅", "r²SCAN+rVV10": 1.5, "CCSD(T) on a cluster": 1.66, "HSE06-D3(BJ)": 1.47, "rev-vdW-DF2": 1.42, "RPBE": 1.99, "ωB97M-V": 1.58}, {"member": "Si₀.₇₅Ge₀.₂₅", "note": "Its own record lists a doubt.", "r²SCAN+rVV10": 1.53, "CCSD(T) on a cluster": 1.7, "HSE06-D3(BJ)": 1.5, "rev-vdW-DF2": 1.46, "RPBE": 2.02, "ωB97M-V": 1.63}], "agreement": {"margin": 0.03, "all methods but CCSD(T) on a cluster and RPBE": {"on_each_member's_sign": {"agree": 3, "disagree": 0}, "on_each_pair's_order": {"agree": 1, "disagree": 0, "too_close_to_tell": 2}}, "all methods": {"on_each_member's_sign": {"agree": 3, "disagree": 0}, "on_each_pair's_order": {"agree": 1, "disagree": 0, "too_close_to_tell": 2}}, "HSE06-D3(BJ) against r²SCAN+rVV10": {"on_each_member's_sign": {"agree": 3, "disagree": 0}, "on_each_pair's_order": {"agree": 1, "disagree": 0, "too_close_to_tell": 2}, "mean_difference": -0.0333, "mean_absolute_difference_as_percent_of_the_mean_size": 2.2, "mean_absolute_difference_in_changes_between_members_as_percent_of_their_mean_size": 14.3}, "rev-vdW-DF2 against r²SCAN+rVV10": {"on_each_member's_sign": {"agree": 3, "disagree": 0}, "on_each_pair's_order": {"agree": 1, "disagree": 0, "too_close_to_tell": 2}, "mean_difference": -0.0767, "mean_absolute_difference_as_percent_of_the_mean_size": 5.0, "mean_absolute_difference_in_changes_between_members_as_percent_of_their_mean_size": 14.3}, "ωB97M-V against r²SCAN+rVV10": {"on_each_member's_sign": {"agree": 3, "disagree": 0}, "on_each_pair's_order": {"agree": 1, "disagree": 0, "too_close_to_tell": 2}, "mean_difference": 0.0867, "mean_absolute_difference_as_percent_of_the_mean_size": 5.7, "mean_absolute_difference_in_changes_between_members_as_percent_of_their_mean_size": 28.6}, "CCSD(T) on a cluster against r²SCAN+rVV10": {"on_each_member's_sign": {"agree": 3, "disagree": 0}, "on_each_pair's_order": {"agree": 1, "disagree": 0, "too_close_to_tell": 2}, "mean_difference": 0.16, "mean_absolute_difference_as_percent_of_the_mean_size": 10.4, "mean_absolute_difference_in_changes_between_members_as_percent_of_their_mean_size": 28.6}, "RPBE against r²SCAN+rVV10": {"on_each_member's_sign": {"agree": 3, "disagree": 0}, "on_each_pair's_order": {"agree": 1, "disagree": 0, "too_close_to_tell": 2}, "mean_difference": 0.487, "mean_absolute_difference_as_percent_of_the_mean_size": 31.7, "mean_absolute_difference_in_changes_between_members_as_percent_of_their_mean_size": 14.3}}}, {"quantity": "the largest rise on the whole way from the reactants to the products, any desorption included, in eV", "methods_and_checks": ["Plane-wave PAW DFT on slabs in the DFT code, with no zero-point terms. A learned potential proposed the structures, r²SCAN+rVV10 converged them, and any other method is a single point on those. This sort of step hasn't been checked against measurements. Where 17 of our saddles' energies from the gas were set against experiments, mostly for small molecules on silicon and metals, r²SCAN+rVV10 was off by 0.38 eV on average (70% of their mean size), and too low in 16. On the same structures the error was 0.30 eV (55%) in rev-vdW-DF2, 0.28 eV (51%) in RPBE. RPBE has no dispersion term, so can put a state that dispersion binds, as it does a large adsorbed molecule, far too high. The methods' agreement is therefore also counted without it. A value “on a cluster” is a hybrid's on the slab, corrected to the named method on a cluster that is cut from it, and so isn't independent of that hybrid's."], "members": [{"member": "Si", "note": "Its own record lists a doubt.", "r²SCAN+rVV10": 1.57, "CCSD(T) on a cluster": 1.72, "HSE06-D3(BJ)": 1.53, "rev-vdW-DF2": 1.49, "RPBE": 2.13, "ωB97M-V": 1.65}, {"member": "Si₀.₅Ge₀.₅", "r²SCAN+rVV10": 1.5, "CCSD(T) on a cluster": 1.66, "HSE06-D3(BJ)": 1.47, "rev-vdW-DF2": 1.42, "RPBE": 2.06, "ωB97M-V": 1.58}, {"member": "Si₀.₇₅Ge₀.₂₅", "note": "Its own record lists a doubt.", "r²SCAN+rVV10": 1.53, "CCSD(T) on a cluster": 1.7, "HSE06-D3(BJ)": 1.5, "rev-vdW-DF2": 1.46, "RPBE": 2.09, "ωB97M-V": 1.63}], "agreement": {"margin": 0.03, "all methods but CCSD(T) on a cluster and RPBE": {"on_each_member's_sign": {"agree": 3, "disagree": 0}, "on_each_pair's_order": {"agree": 1, "disagree": 0, "too_close_to_tell": 2}}, "all methods": {"on_each_member's_sign": {"agree": 3, "disagree": 0}, "on_each_pair's_order": {"agree": 1, "disagree": 0, "too_close_to_tell": 2}}, "HSE06-D3(BJ) against r²SCAN+rVV10": {"on_each_member's_sign": {"agree": 3, "disagree": 0}, "on_each_pair's_order": {"agree": 1, "disagree": 0, "too_close_to_tell": 2}, "mean_difference": -0.0333, "mean_absolute_difference_as_percent_of_the_mean_size": 2.2, "mean_absolute_difference_in_changes_between_members_as_percent_of_their_mean_size": 14.3}, "rev-vdW-DF2 against r²SCAN+rVV10": {"on_each_member's_sign": {"agree": 3, "disagree": 0}, "on_each_pair's_order": {"agree": 1, "disagree": 0, "too_close_to_tell": 2}, "mean_difference": -0.0767, "mean_absolute_difference_as_percent_of_the_mean_size": 5.0, "mean_absolute_difference_in_changes_between_members_as_percent_of_their_mean_size": 14.3}, "ωB97M-V against r²SCAN+rVV10": {"on_each_member's_sign": {"agree": 3, "disagree": 0}, "on_each_pair's_order": {"agree": 1, "disagree": 0, "too_close_to_tell": 2}, "mean_difference": 0.0867, "mean_absolute_difference_as_percent_of_the_mean_size": 5.7, "mean_absolute_difference_in_changes_between_members_as_percent_of_their_mean_size": 28.6}, "CCSD(T) on a cluster against r²SCAN+rVV10": {"on_each_member's_sign": {"agree": 3, "disagree": 0}, "on_each_pair's_order": {"agree": 1, "disagree": 0, "too_close_to_tell": 2}, "mean_difference": 0.16, "mean_absolute_difference_as_percent_of_the_mean_size": 10.4, "mean_absolute_difference_in_changes_between_members_as_percent_of_their_mean_size": 28.6}, "RPBE against r²SCAN+rVV10": {"on_each_member's_sign": {"agree": 3, "disagree": 0}, "on_each_pair's_order": {"agree": 2, "disagree": 0, "too_close_to_tell": 1}, "mean_difference": 0.56, "mean_absolute_difference_as_percent_of_the_mean_size": 36.5, "mean_absolute_difference_in_changes_between_members_as_percent_of_their_mean_size": 0.0}}}, {"quantity": "the saddle's energy from the gas, in eV", "methods_and_checks": ["Plane-wave PAW DFT on slabs in the DFT code, with no zero-point terms. A learned potential proposed the structures, r²SCAN+rVV10 converged them, and any other method is a single point on those. This sort of step hasn't been checked against measurements. Where 17 of our saddles' energies from the gas were set against experiments, mostly for small molecules on silicon and metals, r²SCAN+rVV10 was off by 0.38 eV on average (70% of their mean size), and too low in 16. On the same structures the error was 0.30 eV (55%) in rev-vdW-DF2, 0.28 eV (51%) in RPBE. RPBE has no dispersion term, so can put a state that dispersion binds, as it does a large adsorbed molecule, far too high. The methods' agreement is therefore also counted without it. A value “on a cluster” is a hybrid's on the slab, corrected to the named method on a cluster that is cut from it, and so isn't independent of that hybrid's."], "members": [{"member": "Si", "note": "Its own record lists a doubt.", "r²SCAN+rVV10": 1.44, "CCSD(T) on a cluster": 1.57, "HSE06-D3(BJ)": 1.36, "rev-vdW-DF2": 1.36, "RPBE": 2.13, "ωB97M-V": 1.5}, {"member": "Si₀.₅Ge₀.₅", "r²SCAN+rVV10": 1.37, "CCSD(T) on a cluster": 1.51, "HSE06-D3(BJ)": 1.29, "rev-vdW-DF2": 1.3, "RPBE": 2.06, "ωB97M-V": 1.43}, {"member": "Si₀.₇₅Ge₀.₂₅", "note": "Its own record lists a doubt.", "r²SCAN+rVV10": 1.41, "CCSD(T) on a cluster": 1.55, "HSE06-D3(BJ)": 1.33, "rev-vdW-DF2": 1.34, "RPBE": 2.09, "ωB97M-V": 1.48}], "agreement": {"margin": 0.03, "all methods but CCSD(T) on a cluster and RPBE": {"on_each_member's_sign": {"agree": 3, "disagree": 0}, "on_each_pair's_order": {"agree": 2, "disagree": 0, "too_close_to_tell": 1}}, "all methods": {"on_each_member's_sign": {"agree": 3, "disagree": 0}, "on_each_pair's_order": {"agree": 1, "disagree": 0, "too_close_to_tell": 2}}, "HSE06-D3(BJ) against r²SCAN+rVV10": {"on_each_member's_sign": {"agree": 3, "disagree": 0}, "on_each_pair's_order": {"agree": 2, "disagree": 0, "too_close_to_tell": 1}, "mean_difference": -0.08, "mean_absolute_difference_as_percent_of_the_mean_size": 5.7, "mean_absolute_difference_in_changes_between_members_as_percent_of_their_mean_size": 0.0}, "rev-vdW-DF2 against r²SCAN+rVV10": {"on_each_member's_sign": {"agree": 3, "disagree": 0}, "on_each_pair's_order": {"agree": 2, "disagree": 0, "too_close_to_tell": 1}, "mean_difference": -0.0733, "mean_absolute_difference_as_percent_of_the_mean_size": 5.2, "mean_absolute_difference_in_changes_between_members_as_percent_of_their_mean_size": 14.3}, "ωB97M-V against r²SCAN+rVV10": {"on_each_member's_sign": {"agree": 3, "disagree": 0}, "on_each_pair's_order": {"agree": 2, "disagree": 0, "too_close_to_tell": 1}, "mean_difference": 0.0633, "mean_absolute_difference_as_percent_of_the_mean_size": 4.5, "mean_absolute_difference_in_changes_between_members_as_percent_of_their_mean_size": 14.3}, "CCSD(T) on a cluster against r²SCAN+rVV10": {"on_each_member's_sign": {"agree": 3, "disagree": 0}, "on_each_pair's_order": {"agree": 2, "disagree": 0, "too_close_to_tell": 1}, "mean_difference": 0.137, "mean_absolute_difference_as_percent_of_the_mean_size": 9.7, "mean_absolute_difference_in_changes_between_members_as_percent_of_their_mean_size": 14.3}, "RPBE against r²SCAN+rVV10": {"on_each_member's_sign": {"agree": 3, "disagree": 0}, "on_each_pair's_order": {"agree": 1, "disagree": 0, "too_close_to_tell": 2}, "mean_difference": 0.687, "mean_absolute_difference_as_percent_of_the_mean_size": 48.8, "mean_absolute_difference_in_changes_between_members_as_percent_of_their_mean_size": 14.3}}}, {"quantity": "the adsorption energy, in eV", "methods_and_checks": ["Plane-wave PAW DFT on slabs in the DFT code, with no zero-point terms. A learned potential proposed the structures, r²SCAN+rVV10 converged them, and any other method is a single point on those. This sort of step hasn't been checked against measurements. Where 17 of our saddles' energies from the gas were set against experiments, mostly for small molecules on silicon and metals, r²SCAN+rVV10 was off by 0.38 eV on average (70% of their mean size), and too low in 16. On the same structures the error was 0.30 eV (55%) in rev-vdW-DF2, 0.28 eV (51%) in RPBE. RPBE has no dispersion term, so can put a state that dispersion binds, as it does a large adsorbed molecule, far too high. The methods' agreement is therefore also counted without it. A value “on a cluster” is a hybrid's on the slab, corrected to the named method on a cluster that is cut from it, and so isn't independent of that hybrid's."], "members": [{"member": "Si", "note": "Its own record lists a doubt.", "r²SCAN+rVV10": -0.13, "CCSD(T) on a cluster": -0.15, "HSE06-D3(BJ)": -0.18, "rev-vdW-DF2": -0.13, "RPBE": 0.08, "ωB97M-V": -0.16}, {"member": "Si₀.₅Ge₀.₅", "r²SCAN+rVV10": -0.13, "CCSD(T) on a cluster": -0.15, "HSE06-D3(BJ)": -0.18, "rev-vdW-DF2": -0.13, "RPBE": 0.08, "ωB97M-V": -0.15}, {"member": "Si₀.₇₅Ge₀.₂₅", "note": "Its own record lists a doubt.", "r²SCAN+rVV10": -0.13, "CCSD(T) on a cluster": -0.15, "HSE06-D3(BJ)": -0.18, "rev-vdW-DF2": -0.13, "RPBE": 0.08, "ωB97M-V": -0.15}], "agreement": {"margin": 0.03, "all methods but CCSD(T) on a cluster and RPBE": {"on_each_member's_sign": {"agree": 3, "disagree": 0}, "on_each_pair's_order": {"agree": 0, "disagree": 0, "too_close_to_tell": 3}}, "all methods": {"on_each_member's_sign": {"agree": 0, "disagree": 3}, "on_each_pair's_order": {"agree": 0, "disagree": 0, "too_close_to_tell": 3}}, "HSE06-D3(BJ) against r²SCAN+rVV10": {"on_each_member's_sign": {"agree": 3, "disagree": 0}, "on_each_pair's_order": {"agree": 0, "disagree": 0, "too_close_to_tell": 3}, "mean_difference": -0.05, "mean_absolute_difference_as_percent_of_the_mean_size": 38.5, "mean_absolute_difference_in_changes_between_members_as_percent_of_their_mean_size": null}, "rev-vdW-DF2 against r²SCAN+rVV10": {"on_each_member's_sign": {"agree": 3, "disagree": 0}, "on_each_pair's_order": {"agree": 0, "disagree": 0, "too_close_to_tell": 3}, "mean_difference": 0.0, "mean_absolute_difference_as_percent_of_the_mean_size": 0.0, "mean_absolute_difference_in_changes_between_members_as_percent_of_their_mean_size": null}, "ωB97M-V against r²SCAN+rVV10": {"on_each_member's_sign": {"agree": 3, "disagree": 0}, "on_each_pair's_order": {"agree": 0, "disagree": 0, "too_close_to_tell": 3}, "mean_difference": -0.0233, "mean_absolute_difference_as_percent_of_the_mean_size": 17.9, "mean_absolute_difference_in_changes_between_members_as_percent_of_their_mean_size": null}, "CCSD(T) on a cluster against r²SCAN+rVV10": {"on_each_member's_sign": {"agree": 3, "disagree": 0}, "on_each_pair's_order": {"agree": 0, "disagree": 0, "too_close_to_tell": 3}, "mean_difference": -0.02, "mean_absolute_difference_as_percent_of_the_mean_size": 15.4, "mean_absolute_difference_in_changes_between_members_as_percent_of_their_mean_size": null}, "RPBE against r²SCAN+rVV10": {"on_each_member's_sign": {"agree": 0, "disagree": 3}, "on_each_pair's_order": {"agree": 0, "disagree": 0, "too_close_to_tell": 3}, "mean_difference": 0.21, "mean_absolute_difference_as_percent_of_the_mean_size": 161.5, "mean_absolute_difference_in_changes_between_members_as_percent_of_their_mean_size": null}}}, {"quantity": "the reaction energy, in eV", "methods_and_checks": ["Plane-wave PAW DFT on slabs in the DFT code, with no zero-point terms. A learned potential proposed the structures, r²SCAN+rVV10 converged them, and any other method is a single point on those. This sort of step hasn't been checked against measurements. Where 17 of our saddles' energies from the gas were set against experiments, mostly for small molecules on silicon and metals, r²SCAN+rVV10 was off by 0.38 eV on average (70% of their mean size), and too low in 16. On the same structures the error was 0.30 eV (55%) in rev-vdW-DF2, 0.28 eV (51%) in RPBE. RPBE has no dispersion term, so can put a state that dispersion binds, as it does a large adsorbed molecule, far too high. The methods' agreement is therefore also counted without it. A value “on a cluster” is a hybrid's on the slab, corrected to the named method on a cluster that is cut from it, and so isn't independent of that hybrid's."], "members": [{"member": "Si", "note": "Its own record lists a doubt.", "r²SCAN+rVV10": -0.01, "CCSD(T) on a cluster": -0.03, "HSE06-D3(BJ)": 0.03, "rev-vdW-DF2": 0.01, "RPBE": -0.19, "ωB97M-V": -0.02}, {"member": "Si₀.₅Ge₀.₅", "r²SCAN+rVV10": -0.02, "CCSD(T) on a cluster": -0.04, "HSE06-D3(BJ)": 0.03, "rev-vdW-DF2": 0.01, "RPBE": -0.19, "ωB97M-V": -0.02}, {"member": "Si₀.₇₅Ge₀.₂₅", "note": "Its own record lists a doubt.", "r²SCAN+rVV10": -0.02, "CCSD(T) on a cluster": -0.03, "HSE06-D3(BJ)": 0.03, "rev-vdW-DF2": 0.01, "RPBE": -0.19, "ωB97M-V": -0.02}], "agreement": {"margin": 0.03, "all methods but CCSD(T) on a cluster and RPBE": {"on_each_member's_sign": {"agree": 0, "disagree": 0, "too_close_to_tell": 3}, "on_each_pair's_order": {"agree": 0, "disagree": 0, "too_close_to_tell": 3}}, "all methods": {"on_each_member's_sign": {"agree": 0, "disagree": 0, "too_close_to_tell": 3}, "on_each_pair's_order": {"agree": 0, "disagree": 0, "too_close_to_tell": 3}}, "HSE06-D3(BJ) against r²SCAN+rVV10": {"on_each_member's_sign": {"agree": 0, "disagree": 0, "too_close_to_tell": 3}, "on_each_pair's_order": {"agree": 0, "disagree": 0, "too_close_to_tell": 3}, "mean_difference": 0.0467, "mean_absolute_difference_as_percent_of_the_mean_size": null, "mean_absolute_difference_in_changes_between_members_as_percent_of_their_mean_size": null}, "rev-vdW-DF2 against r²SCAN+rVV10": {"on_each_member's_sign": {"agree": 0, "disagree": 0, "too_close_to_tell": 3}, "on_each_pair's_order": {"agree": 0, "disagree": 0, "too_close_to_tell": 3}, "mean_difference": 0.0267, "mean_absolute_difference_as_percent_of_the_mean_size": null, "mean_absolute_difference_in_changes_between_members_as_percent_of_their_mean_size": null}, "ωB97M-V against r²SCAN+rVV10": {"on_each_member's_sign": {"agree": 0, "disagree": 0, "too_close_to_tell": 3}, "on_each_pair's_order": {"agree": 0, "disagree": 0, "too_close_to_tell": 3}, "mean_difference": -0.00333, "mean_absolute_difference_as_percent_of_the_mean_size": null, "mean_absolute_difference_in_changes_between_members_as_percent_of_their_mean_size": null}, "CCSD(T) on a cluster against r²SCAN+rVV10": {"on_each_member's_sign": {"agree": 0, "disagree": 0, "too_close_to_tell": 3}, "on_each_pair's_order": {"agree": 0, "disagree": 0, "too_close_to_tell": 3}, "mean_difference": -0.0167, "mean_absolute_difference_as_percent_of_the_mean_size": null, "mean_absolute_difference_in_changes_between_members_as_percent_of_their_mean_size": null}, "RPBE against r²SCAN+rVV10": {"on_each_member's_sign": {"agree": 0, "disagree": 0, "too_close_to_tell": 3}, "on_each_pair's_order": {"agree": 0, "disagree": 0, "too_close_to_tell": 3}, "mean_difference": -0.173, "mean_absolute_difference_as_percent_of_the_mean_size": null, "mean_absolute_difference_in_changes_between_members_as_percent_of_their_mean_size": null}}}]}